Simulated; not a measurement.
{"formula": "MnNbSe4", "space_group": "C2/m", "property": "magnetocrystalline anisotropy and orbital moments", "method": {"name": "r²SCAN with spin–orbit coupling, in the projected form, by second variation, summed by tetrahedra", "program": "dft", "known_error": "On 20 ferromagnetic metals in our tests, given their measured structures and orders, it had the measured easy direction for 16 and the anisotropy constant within a factor of two for 10, but another order can reverse its sign. r²SCAN has no unique form for spins that can tilt. On 60 random magnets with small cells, in the DFT code but with smearing, older PAW data and coarser k-meshes, the spin–orbit part in its multicollinear form, which we trust less, differed from the projected form's by a median of 21%, and had the other sign for 6. In the projected form, second variation came within 10% of self-consistent runs for 56 of the 58 of those that had both."}, "notes": ["The anisotropy is for 0 K, and includes the dipolar energy. We haven't tested the orbital moments against measurements.", "An element's sites are numbered as they come in the structure.", "The remaining notes are on the crystal's structure and ground state.", "Without a U, r²SCAN+rVV10 can turn an insulating sulfide or selenide with moments into a metal, as r²SCAN did GaV₄S₈ in our tests, though most such metals had no gap in HSE06 either.", "r²SCAN+rVV10 can give a metal moments that are too large, or that the real one lacks, and can choose the wrong order."], "caution": "Some of these results are doubtful; see the notes after them.", "structure": {"cell": {"a": 13.557, "b": 3.571, "c": 6.223, "beta": 117.63}, "sites": [["Mn", "2a", 0, 0, 0], ["Nb", "2d", 0, 0.5, 0.5], ["Se", "4i", 0.1276, 0, 0.4528], ["Se", "4i", 0.3751, 0, 0.0389]], "relaxed_in": "r²SCAN+rVV10", "starting_structure": "a calculated one from the Alexandria database"}, "values": {"anisotropy_constant_MJ_per_m3": 0.02, "anisotropy_energy_meV_per_magnetic_atom": 0.0085, "hard_axis": "[0.07 0 1]", "direction_is_clear_of_the_k_point_error": false, "spin_magnetisation_T": 0.34, "orbital_moments_μB": {"spins along [1 0 0.72]": {"Mn": 0.028, "Nb": -0.015, "Se1": 0.01, "Se2": 0.013}, "spins along b": {"Mn": 0.027, "Nb": -0.018, "Se1": 0.01, "Se2": 0.009}}}, "ground_state": {"method": "r²SCAN+rVV10", "program": "dft", "energy_above_hull_meV_per_atom": 56, "magnetic_order": "ferromagnetic"}, "notes_on_the_results": {"notes": ["Spin–orbit coupling is added to the collinear state by second variation. In r²SCAN the spin moments within atomic spheres are Mn 3.64, Nb 0.37, Se1 −0.07, Se2 −0.10 μB. The magnetic atoms are taken to be those of Mn and Nb.", "The easiest direction comes out as [1 0 0.72]. Spins along b cost 0.0085 meV per magnetic atom more, and along [0.07 0 1], the hardest, 0.3075. The barrier between the first two is K = 0.020 MJ/m³, to within about 0.027 from the k-points and how they are summed. K is too near its error, so which direction is easier isn't settled.", "In meV per magnetic atom, the energy along b less that along [1 0 0.72] is made of +0.0179 from spin–orbit coupling in second variation with smearing, +0.0156 from removing the smearing and −0.0250 from the dipolar fields between the atoms (without a sample's shape). Half the change in each element's spin–orbit energy is Mn −0.0271, Nb +0.0120, Se +0.0260. That splits what two elements cause together equally between them, and would add up to the first part if second order were exact. Here the shares add up to +0.0109, which is far from it, so they are at best a rough guide to which element causes the anisotropy.", "Orbital moments are means over a site's atoms, projected on orthogonalised (Löwdin) atomic orbitals, in second variation, and positive where parallel to the atom's spin.", "The anisotropy field 2|K|/M would be 0.150 T and the hardness 0.47, but no field, magnetic hardness or energy product is given as a value, since K's sign isn't settled.", "The dipolar part is summed over the spin density of the run without spin–orbit coupling. It leaves out each atom's field on itself, taking an atom to be all the points that lie nearest to it. With touching spheres as the atoms, it would be −0.0248 meV per magnetic atom, in place of −0.0250.", "In its projected form, r²SCAN sees the spin density only along the direction that is being tested, so a tilt of the spins away from that direction has no exchange field.", "The finest k-mesh has 2,592 points. The directions' energies are summed on it by tetrahedra, which have no smearing but converge more slowly with the k-mesh. The density, the spin and orbital moments and the elements' shares have a Gaussian smearing of 0.1 eV. The PAW data and the cutoff, of 528 eV, are the defaults of the DFT code."]}, "run_times": {"this_property": ["r²SCAN single point (6 atoms, 324 k-points, spin-polarised): 47 s on 4 vCPUs (Intel Xeon).", "NumPy and SciPy, dipolar sum over the spin density: 5 s on 4 vCPUs (Intel Xeon).", "r²SCAN single point with force-theorem magnetic anisotropy, continued from the converged state (6 atoms, 324 k-points, 2,592-point k-mesh for the non-self-consistent bands, spin-polarised): 8.5 min on 4 vCPUs (Intel Xeon).", "Together these used 38 vCPU-minutes."]}}